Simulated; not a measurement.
{"formula": "Ba2SnS4", "space_group": "P2_1/c", "property": "refractive index and optical absorption", "method": {"name": "r²SCAN+rVV10 by independent particles, moved to HSE06's gap, without excitons, local fields, phonons or spin–orbit coupling", "program": "dft", "known_error": "In our tests on 54 crystals with direct gaps over 1.2 eV, it missed the refractive index measured below the gap by 3% on average, while Abbe numbers were about a quarter too high, and absorption near the edge was often only half the measured."}, "notes": ["The onsets share the error of HSE06's gap. In our tests on 150 semiconductors to which it gave 1 to 4 eV, HSE06 missed the measured gap by 0.3 eV on average, and was up to about 1 eV too narrow in ionic ones.", "The remaining notes are on the crystal's structure and ground state.", "The gap in r²SCAN+rVV10 is typically 20 to 30% too narrow, by our tests."], "values": {"refractive_index_at_long_wavelengths": 2.25, "electronic_permittivity": 5.08, "refractive_index_at_589_nm": 2.37, "refractive_index_at_589_nm_by_polarisation": {"at 12° from a": 2.35, "along b": 2.36, "at 11° from c": 2.39}, "birefringence_at_long_wavelengths": 0.028, "birefringence_at_589_nm": 0.032, "abbe_number": 14, "onset_of_direct_absorption_at_1_per_μm_eV": 3.1, "onset_above_band_gap_eV": 0.08, "onset_of_direct_absorption_at_10_per_μm_eV": 3.62, "direct_absorption_at_589_nm_per_μm": 0, "efficiency_of_an_ideal_solar_cell_0.5_μm_thick_by_direct_absorption_percent": 3.5}, "structure": {"cell": {"a": 8.543, "b": 8.488, "c": 11.998, "beta": 112.59}, "sites": [["Ba", "4e", 0.0434, 0.2018, 0.3519], ["Ba", "4e", 0.4289, 0.1264, 0.1653], ["Sn", "4e", 0.2991, 0.6871, 0.9901], ["S", "4e", 0.0885, 0.6142, 0.4422], ["S", "4e", 0.2425, 0.0167, 0.6089], ["S", "4e", 0.2711, 0.5979, 0.7944], ["S", "4e", 0.4291, 0.1931, 0.9026]], "relaxed_in": "r²SCAN+rVV10", "starting_structure": "a calculated one from the Materials Project"}, "ground_state": {"method": "r²SCAN+rVV10", "program": "dft", "energy_above_hull_meV_per_atom": 0, "magnetic_order": "none"}, "notes_on_the_results": {"notes": ["Every transition is moved up by 0.60 eV, which makes the least direct gap 3.03 eV, as in HSE06. That is also its band gap.", "The transition across r²SCAN+rVV10's least direct gap, at Γ, is weak: its Kane energy 2|p|²/m is 0.91 eV, as a mean over polarisations. The first transition at that point whose mean Kane energy is 1 eV or more lies 0.24 eV higher.", "Some polarisation reaches 1 per μm at 3.04 eV, and at 3.26 eV all of them do, a spread of 0.22 eV. The first polarisation lies at 30° from c and the last at 45° from a, 83° apart.", "Up to 10 eV, the mean ε₂, smoothed, has a peak of 9.6 at 6.7 eV.", "Sunlight (AM1.5G) offers 1.7 mA/cm² above the band gap of 3.03 eV, of which a film 500 nm thick on a mirror, with no reflection at its front, absorbs 1.4. With only the radiative loss of a perfect absorber with that gap, a film's efficiency would be 3.5%."]}, "run_times": {"this_property": ["HSE06 single point (28 atoms, 12 k-points): 24 s on 32 vCPUs (AMD EPYC).", "r²SCAN+rVV10 single point with independent-particle optics, 2 runs (28 atoms, 24 k-points): 29 s (1 k-point for the optics, 92 empty bands) and 12 min (182 empty bands) on 16 vCPUs (AMD EPYC).", "Together these used 3.4 vCPU-hours."]}}